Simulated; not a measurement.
{"formula": "C19H16BrNO", "space_group": "P2_1", "property": "Bader charges", "method": {"name": "r²SCAN+rVV10, with Bader's analysis of the density", "program": "our DFT code", "known_error": "In our tests on over 100 crystals, our DFT code's and VASP's mean charges of an element differed by 0.01 e in the median, and by about 0.3 e at most, in perchlorates, where our DFT code's match a calculation with all the electrons."}, "notes": ["Sites are numbered by element in the order of the structure's list, and are given only where an element's atoms differ by 0.05 e or more.", "A Bader charge is not an oxidation state: in a salt it's usually smaller, and in an alloy it also counts how the atoms share the space.", "Our own script averages the atoms' charges, and gives any maximum of the density on a bond between two like atoms of a non-metal or metalloid to those atoms.", "The remaining notes are on the crystal's structure and ground state.", "In a crystal of molecules, the gap in r²SCAN+rVV10 was typically 35 to 45% narrower than by G₀W₀ in our tests."], "values": {"mean_charges_e": {"C": 0.07, "H": 0.09, "O": -1.22, "N": -1.35, "Br": -0.09}, "charges_of_unlike_sites_e": {"C1": -0.06, "C2": 0.36, "C3": -0.05, "C4": -0.04, "C5": -0.01, "C6": -0.04, "C7": -0.06, "C8": 0.0, "C9": -0.03, "C10": 0.38, "C11": -0.04, "C12": -0.04, "C13": 0.08, "C14": -0.03, "C15": -0.05, "C16": -0.05, "C17": -0.11, "C18": 1.0, "C19": 0.03, "H1": 0.05, "H2": 0.09, "H3": 0.03, "H4": 0.07, "H5": 0.05, "H6": 0.49, "H7": 0.09, "H8": 0.03, "H9": 0.09, "H10": 0.05, "H11": 0.06, "H12": 0.06, "H13": 0.1, "H14": 0.04, "H15": 0.07, "H16": 0.05}, "mean_basin_volumes_Å3": {"C": 10.5, "H": 6.2, "O": 18.1, "N": 13.7, "Br": 33.8}}, "structure": {"cell": {"a": 5.467, "b": 16.219, "c": 8.433, "beta": 101.08}, "sites": [["C", "2a", 0.0164, 0.0022, 0.3245], ["C", "2a", 0.0235, 0.2976, 0.0953], ["C", "2a", 0.0224, 0.9536, 0.5956], ["C", "2a", 0.0874, 0.5, 0.5374], ["C", "2a", 0.0573, 0.2193, 0.7048], ["C", "2a", 0.1361, 0.1586, 0.8192], ["C", "2a", 0.2016, 0.7568, 0.9345], ["C", "2a", 0.1793, 0.2301, 0.5762], ["C", "2a", 0.2302, 0.9568, 0.316], ["C", "2a", 0.2507, 0.8791, 0.0646], ["C", "2a", 0.2381, 0.909, 0.5898], ["C", "2a", 0.282, 0.0324, 0.0625], ["C", "2a", 0.3403, 0.9539, 0.1632], ["C", "2a", 0.3435, 0.1098, 0.81], ["C", "2a", 0.3391, 0.9102, 0.4505], ["C", "2a", 0.3752, 0.8083, 0.0359], ["C", "2a", 0.3826, 0.1801, 0.5669], ["C", "2a", 0.4346, 0.0458, 0.9336], ["C", "2a", 0.4697, 0.1212, 0.6823], ["H", "2a", 0.0594, 0.4522, 0.297], ["H", "2a", 0.1007, 0.7579, 0.2847], ["H", "2a", 0.0737, 0.5392, 0.7773], ["H", "2a", 0.0352, 0.1512, 0.9164], ["H", "2a", 0.0848, 0.0344, 0.0061], ["H", "2a", 0.1296, 0.4133, 0.0155], ["H", "2a", 0.1152, 0.2761, 0.4843], ["H", "2a", 0.2353, 0.696, 0.8909], ["H", "2a", 0.2026, 0.2803, 0.1648], ["H", "2a", 0.2561, 0.5346, 0.5354], ["H", "2a", 0.3128, 0.0868, 0.1415], ["H", "2a", 0.3257, 0.873, 0.6936], ["H", "2a", 0.3696, 0.5833, 0.324], ["H", "2a", 0.5055, 0.8745, 0.4453], ["H", "2a", 0.4309, 0.2956, 0.9164], ["H", "2a", 0.5424, 0.9475, 0.1995], ["O", "2a", 0.3712, 0.5082, 0.0677], ["N", "2a", -0.0081, 0.3713, 0.0152], ["Br", "2a", 0.4559, 0.695, 0.6119]], "relaxed_in": "r²SCAN+rVV10", "starting_structure": "a measured one from the Crystallography Open Database"}, "ground_state": {"method": "r²SCAN+rVV10", "program": "our DFT code", "energy_above_hull_meV_per_atom": 218, "magnetic_order": "none"}, "notes_on_the_results": {"notes": ["The remaining notes are on the crystal's structure and ground state.", "Its volume ends 7% smaller than in the measured structure from which it began. The calculation leaves out thermal and zero-point expansion."]}, "run_times": {"this_property": ["Our DFT code, r²SCAN+rVV10 single point with Bader charges (76 atoms, 56 k-points): 43 s on 16 vCPUs (AMD EPYC)."]}}